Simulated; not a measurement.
{"material": "amorphous Al₀.₅Sn₀.₅O₁.₅N₀.₁₇ on 4H-SiC", "family": "amorphous insulators on GaN and silicon carbide", "design": {"channel": "4H-SiC", "host": "Sn", "guest": "Al", "share": 0.5, "nitrogen": 0.1}, "what": "one periodic stack of amorphous Al₀.₅Sn₀.₅O₁.₅N₀.₁₇ and 4H-SiC(0001), with two interfaces", "formula": "Al20Sn20C120H24N8O70Si120", "method": "Quenched from the melt with the learned potential PET-MAD, and partly relaxed in r²SCAN with the channel's inner planes held. The barriers use this stack's line-up, HSE06 edges for the channel, and dielectric-dependent PBE0 edges for the vibrating glass. The channel is two mirrored halves, whose backs are capped with hydrogen and face each other across a gap.", "check_against_measurements": {"summary": "Barriers for holes were compared with 18 photoemission values from three groups, mostly of simple oxides on GaN. A change of insulator within one group's values was 0.63 eV off, against 1.03 eV for predicting no change, but among the metal oxides alone it was hardly better than predicting no change. Barriers for electrons failed the same check (1.6 eV off, no better than no change), and oxynitrides, the interface's own dipole and the other properties are unchecked.", "properties": {"barrier for holes": {"bar": "missed, with an error in a change of 0.63 eV, where 0.5 was allowed and predicting no change gives 1.03", "least_change_taken_as_resolved": "0.65 eV"}}, "failed": {"barrier for electrons": "an error in a change of 1.63 eV, against a bar of 0.50 and 1.60 for predicting no change"}}, "caveats": ["By our own rule, a cell is partly crystallised if its cations' strongest Bragg peak is over half a perfect crystal's. Glassy ones have 0.15 to 0.4 of it, and some lie between.", "The hybrid's gaps of these glasses can miss those of real films by about 2 eV either way. Silica's is 9.9 eV against a measured 8.9 (Afanas'ev and Stesmans, 2000), and MgO's barriers on GaN are 2.3 eV for holes and 0.1 for electrons, against a measured 1.2 and 2.8 (Supardan and colleagues, 2019)."], "caution": "Some of these results are doubtful; see the notes after them.", "against_photoemission": "This very pair wasn't compared. In the check's Al₂O₃ on 4H-SiC, the insulator's conduction edge over the channel's valence edge is 0.82 eV below one group's measured value, and the barrier for holes is 0.71 eV above one group's measured value. In the check's Al₂Hf₂O₇ on 4H-SiC, the insulator's conduction edge over the channel's valence edge is 0.24 eV below one group's measured value, and the barrier for holes is 1.01 eV above one group's measured value. Nitrogen moves the valence edge, and this design may miss by another amount.", "quench_ps": 13.8, "partly_crystallised": false, "strongest_bragg_peak_of_the_cations": 0.313, "barriers_ev": {"electrons": -1.029, "holes": 1.637}, "r2scan_gap_at_one_k_point_ev": 1.257, "largest_force_left_ev_angstrom": 0.113, "structure_from_learned_potential": {"lattice_angstrom": [[9.228, 5.328, 0.0], [-9.228, 5.328, 0.0], [0.0, 0.0, 44.862]], "sites_fractional": [["Si", 0.0002, 0.5028, 0.6109], ["Si", 0.1638, 0.8334, 0.6082], ["Si", 0.0, 0.0038, 0.6099], ["Si", 0.1708, 0.336, 0.6156], ["Si", 0.3342, 0.6687, 0.6107], ["Si", 0.3317, 0.1657, 0.6112], ["Si", 0.5032, 0.5014, 0.6129], ["Si", 0.6668, 0.8363, 0.6101], ["Si", 0.4964, 0.9995, 0.6095], ["Si", 0.6679, 0.336, 0.6113], ["Si", 0.8328, 0.6708, 0.6109], ["Si", 0.8293, 0.1693, 0.6097], ["C", 0.166, 0.6667, 0.5963], ["C", 0.3311, 0.0002, 0.596], ["C", 0.1677, 0.1707, 0.5977], ["C", 0.335, 0.5006, 0.5986], ["C", 0.5003, 0.8346, 0.5963], ["C", 0.5001, 0.3337, 0.5979], ["C", 0.6663, 0.6688, 0.597], ["C", 0.8328, 0.0034, 0.5964], ["C", 0.6632, 0.1686, 0.596], ["C", 0.8338, 0.5033, 0.5971], ["C", 0.9979, 0.8352, 0.596], ["C", 0.0021, 0.3354, 0.5986], ["Si", 0.1664, 0.6662, 0.5544], ["Si", 0.333, 0.0004, 0.5543], ["Si", 0.1671, 0.1683, 0.5554], ["Si", 0.3335, 0.4994, 0.5559], ["Si", 0.5001, 0.8332, 0.5545], ["Si", 0.4999, 0.3334, 0.5554], ["Si", 0.6662, 0.6667, 0.555], ["Si", 0.8332, 0.0007, 0.5545], ["Si", 0.6659, 0.1673, 0.5544], ["Si", 0.8333, 0.5006, 0.5549], ["Si", 0.9992, 0.8334, 0.5543], ["Si", 0.0013, 0.3338, 0.5556], ["C", 0.1667, 0.5, 0.5408], ["C", 0.3333, 0.8333, 0.5408], ["C", 0.1667, 1.0, 0.5408], ["C", 0.3333, 0.3333, 0.5408], ["C", 0.5, 0.6667, 0.5408], ["C", 0.5, 0.1667, 0.5408], ["C", 0.6667, 0.5, 0.5408], ["C", 0.8333, 0.8333, 0.5408], ["C", 0.6667, 1.0, 0.5408], ["C", 0.8333, 0.3333, 0.5408], ["C", 0.0, 0.6667, 0.5408], ["C", 0.0, 0.1667, 0.5408], ["Si", 0.1667, 0.5, 0.4986], ["Si", 0.3333, 0.8333, 0.4986], ["Si", 0.1667, 1.0, 0.4986], ["Si", 0.3333, 0.3333, 0.4986], ["Si", 0.5, 0.6667, 0.4986], ["Si", 0.5, 0.1667, 0.4986], ["Si", 0.6667, 0.5, 0.4986], ["Si", 0.8333, 0.8333, 0.4986], ["Si", 0.6667, 1.0, 0.4986], ["Si", 0.8333, 0.3333, 0.4986], ["Si", 0.0, 0.6667, 0.4986], ["Si", 0.0, 0.1667, 0.4986], ["C", 0.1667, 0.6667, 0.4845], ["C", 0.3333, 0.0, 0.4845], ["C", 0.1667, 0.1667, 0.4845], ["C", 0.3333, 0.5, 0.4845], ["C", 0.5, 0.8333, 0.4845], ["C", 0.5, 0.3333, 0.4845], ["C", 0.6667, 0.6667, 0.4845], ["C", 0.8333, 0.0, 0.4845], ["C", 0.6667, 0.1667, 0.4845], ["C", 0.8333, 0.5, 0.4845], ["C", 0.0, 0.8333, 0.4845], ["C", 0.0, 0.3333, 0.4845], ["Si", 0.1667, 0.6667, 0.4425], ["Si", 0.3333, 0.0, 0.4425], ["Si", 0.1667, 0.1667, 0.4425], ["Si", 0.3333, 0.5, 0.4425], ["Si", 0.5, 0.8333, 0.4425], ["Si", 0.5, 0.3333, 0.4425], ["Si", 0.6667, 0.6667, 0.4425], ["Si", 0.8333, 0.0, 0.4425], ["Si", 0.6667, 0.1667, 0.4425], ["Si", 0.8333, 0.5, 0.4425], ["Si", 0.0, 0.8333, 0.4425], ["Si", 0.0, 0.3333, 0.4425], ["C", 1.0, 0.5, 0.4286], ["C", 0.1667, 0.8333, 0.4286], ["C", 0.0, 0.0, 0.4286], ["C", 0.1667, 0.3333, 0.4286], ["C", 0.3333, 0.6667, 0.4286], ["C", 0.3333, 0.1667, 0.4286], ["C", 0.5, 0.5, 0.4286], ["C", 0.6667, 0.8333, 0.4286], ["C", 0.5, 1.0, 0.4286], ["C", 0.6667, 0.3333, 0.4286], ["C", 0.8333, 0.6667, 0.4286], ["C", 0.8333, 0.1667, 0.4286], ["Si", 1.0, 0.5, 0.3864], ["Si", 0.1667, 0.8333, 0.3864], ["Si", 0.0, 0.0, 0.3864], ["Si", 0.1667, 0.3333, 0.3864], ["Si", 0.3333, 0.6667, 0.3864], ["Si", 0.3333, 0.1667, 0.3864], ["Si", 0.5, 0.5, 0.3864], ["Si", 0.6667, 0.8333, 0.3864], ["Si", 0.5, 1.0, 0.3864], ["Si", 0.6667, 0.3333, 0.3864], ["Si", 0.8333, 0.6667, 0.3864], ["Si", 0.8333, 0.1667, 0.3864], ["C", 0.1667, 0.6667, 0.3723], ["C", 0.3333, 0.0, 0.3723], ["C", 0.1667, 0.1667, 0.3723], ["C", 0.3333, 0.5, 0.3723], ["C", 0.5, 0.8333, 0.3723], ["C", 0.5, 0.3333, 0.3723], ["C", 0.6667, 0.6667, 0.3723], ["C", 0.8333, 0.0, 0.3723], ["C", 0.6667, 0.1667, 0.3723], ["C", 0.8333, 0.5, 0.3723], ["C", 0.0, 0.8333, 0.3723], ["C", 0.0, 0.3333, 0.3723], ["H", 0.1667, 0.6667, 0.3484], ["H", 0.3333, 0.0, 0.3484], ["H", 0.1667, 0.1667, 0.3484], ["H", 0.3333, 0.5, 0.3484], ["H", 0.5, 0.8333, 0.3484], ["H", 0.5, 0.3333, 0.3484], ["H", 0.6667, 0.6667, 0.3484], ["H", 0.8333, 0.0, 0.3484], ["H", 0.6667, 0.1667, 0.3484], ["H", 0.8333, 0.5, 0.3484], ["H", 0.0, 0.8333, 0.3484], ["H", 0.0, 0.3333, 0.3484], ["Si", 0.0031, 0.5058, 0.9994], ["Si", 0.1689, 0.8377, 0.0014], ["Si", 0.0049, 0.004, 0.9992], ["Si", 0.1696, 0.3352, 0.9968], ["Si", 0.3346, 0.6711, 0.0002], ["Si", 0.3342, 0.1678, 0.9982], ["Si", 0.5006, 0.501, 0.9979], ["Si", 0.6658, 0.8343, 0.0], ["Si", 0.5035, 0.0014, 0.0006], ["Si", 0.6679, 0.3352, 0.9996], ["Si", 0.8331, 0.6673, 0.0002], ["Si", 0.8322, 0.1705, 0.9977], ["C", 0.1682, 0.6696, 0.0145], ["C", 0.3357, 0.0034, 0.0141], ["C", 0.1679, 0.1703, 0.0133], ["C", 0.3336, 0.5014, 0.0123], ["C", 0.501, 0.8331, 0.0152], ["C", 0.5003, 0.3353, 0.013], ["C", 0.6663, 0.6671, 0.0136], ["C", 0.8353, 0.0029, 0.0123], ["C", 0.6687, 0.17, 0.0143], ["C", 0.8355, 0.5021, 0.0141], ["C", 0.0001, 0.8361, 0.0142], ["C", 0.003, 0.3368, 0.0119], ["Si", 0.1668, 0.6669, 0.0563], ["Si", 0.334, 0.0011, 0.0559], ["Si", 0.1668, 0.1676, 0.0554], ["Si", 0.3332, 0.4997, 0.0552], ["Si", 0.5002, 0.833, 0.0564], ["Si", 0.4998, 0.3336, 0.0553], ["Si", 0.6662, 0.6663, 0.0558], ["Si", 0.8337, 0.0007, 0.0552], ["Si", 0.6673, 0.1675, 0.0558], ["Si", 0.8338, 0.5002, 0.0559], ["Si", 0.9998, 0.834, 0.0561], ["Si", 0.0006, 0.3337, 0.0549], ["C", 0.1667, 0.5, 0.07], ["C", 0.3333, 0.8333, 0.07], ["C", 0.1667, 1.0, 0.07], ["C", 0.3333, 0.3333, 0.07], ["C", 0.5, 0.6667, 0.07], ["C", 0.5, 0.1667, 0.07], ["C", 0.6667, 0.5, 0.07], ["C", 0.8333, 0.8333, 0.07], ["C", 0.6667, 1.0, 0.07], ["C", 0.8333, 0.3333, 0.07], ["C", 0.0, 0.6667, 0.07], ["C", 0.0, 0.1667, 0.07], ["Si", 0.1667, 0.5, 0.1122], ["Si", 0.3333, 0.8333, 0.1122], ["Si", 0.1667, 1.0, 0.1122], ["Si", 0.3333, 0.3333, 0.1122], ["Si", 0.5, 0.6667, 0.1122], ["Si", 0.5, 0.1667, 0.1122], ["Si", 0.6667, 0.5, 0.1122], ["Si", 0.8333, 0.8333, 0.1122], ["Si", 0.6667, 1.0, 0.1122], ["Si", 0.8333, 0.3333, 0.1122], ["Si", 0.0, 0.6667, 0.1122], ["Si", 0.0, 0.1667, 0.1122], ["C", 0.1667, 0.6667, 0.1263], ["C", 0.3333, 0.0, 0.1263], ["C", 0.1667, 0.1667, 0.1263], ["C", 0.3333, 0.5, 0.1263], ["C", 0.5, 0.8333, 0.1263], ["C", 0.5, 0.3333, 0.1263], ["C", 0.6667, 0.6667, 0.1263], ["C", 0.8333, 0.0, 0.1263], ["C", 0.6667, 0.1667, 0.1263], ["C", 0.8333, 0.5, 0.1263], ["C", 0.0, 0.8333, 0.1263], ["C", 0.0, 0.3333, 0.1263], ["Si", 0.1667, 0.6667, 0.1684], ["Si", 0.3333, 0.0, 0.1684], ["Si", 0.1667, 0.1667, 0.1684], ["Si", 0.3333, 0.5, 0.1684], ["Si", 0.5, 0.8333, 0.1684], ["Si", 0.5, 0.3333, 0.1684], ["Si", 0.6667, 0.6667, 0.1684], ["Si", 0.8333, 0.0, 0.1684], ["Si", 0.6667, 0.1667, 0.1684], ["Si", 0.8333, 0.5, 0.1684], ["Si", 0.0, 0.8333, 0.1684], ["Si", 0.0, 0.3333, 0.1684], ["C", 1.0, 0.5, 0.1823], ["C", 0.1667, 0.8333, 0.1823], ["C", 0.0, 0.0, 0.1823], ["C", 0.1667, 0.3333, 0.1823], ["C", 0.3333, 0.6667, 0.1823], ["C", 0.3333, 0.1667, 0.1823], ["C", 0.5, 0.5, 0.1823], ["C", 0.6667, 0.8333, 0.1823], ["C", 0.5, 1.0, 0.1823], ["C", 0.6667, 0.3333, 0.1823], ["C", 0.8333, 0.6667, 0.1823], ["C", 0.8333, 0.1667, 0.1823], ["Si", 1.0, 0.5, 0.2245], ["Si", 0.1667, 0.8333, 0.2245], ["Si", 0.0, 0.0, 0.2245], ["Si", 0.1667, 0.3333, 0.2245], ["Si", 0.3333, 0.6667, 0.2245], ["Si", 0.3333, 0.1667, 0.2245], ["Si", 0.5, 0.5, 0.2245], ["Si", 0.6667, 0.8333, 0.2245], ["Si", 0.5, 1.0, 0.2245], ["Si", 0.6667, 0.3333, 0.2245], ["Si", 0.8333, 0.6667, 0.2245], ["Si", 0.8333, 0.1667, 0.2245], ["C", 0.1667, 0.6667, 0.2386], ["C", 0.3333, 0.0, 0.2386], ["C", 0.1667, 0.1667, 0.2386], ["C", 0.3333, 0.5, 0.2386], ["C", 0.5, 0.8333, 0.2386], ["C", 0.5, 0.3333, 0.2386], ["C", 0.6667, 0.6667, 0.2386], ["C", 0.8333, 0.0, 0.2386], ["C", 0.6667, 0.1667, 0.2386], ["C", 0.8333, 0.5, 0.2386], ["C", 0.0, 0.8333, 0.2386], ["C", 0.0, 0.3333, 0.2386], ["H", 0.1667, 0.6667, 0.2624], ["H", 0.3333, 0.0, 0.2624], ["H", 0.1667, 0.1667, 0.2624], ["H", 0.3333, 0.5, 0.2624], ["H", 0.5, 0.8333, 0.2624], ["H", 0.5, 0.3333, 0.2624], ["H", 0.6667, 0.6667, 0.2624], ["H", 0.8333, 0.0, 0.2624], ["H", 0.6667, 0.1667, 0.2624], ["H", 0.8333, 0.5, 0.2624], ["H", 0.0, 0.8333, 0.2624], ["H", 0.0, 0.3333, 0.2624], ["O", 0.1786, 0.5706, 0.8342], ["Sn", 0.1746, 0.6739, 0.6711], ["Sn", 0.9014, 0.9828, 0.8834], ["Sn", 0.3173, 0.1687, 0.8791], ["Sn", 0.2152, 0.0006, 0.6759], ["O", 0.485, 0.9908, 0.6459], ["N", 0.2755, 0.0661, 0.8347], ["O", 0.0478, 0.0669, 0.792], ["O", 0.3075, 0.5257, 0.874], ["N", 0.68, 0.1711, 0.7008], ["O", 0.1841, 0.34, 0.6517], ["Al", 0.0501, 0.7317, 0.7683], ["O", 0.6752, 0.3436, 0.9636], ["O", 0.7896, 0.3088, 0.9089], ["Sn", 0.5476, 0.8178, 0.8379], ["Al", 0.3056, 0.5069, 0.8351], ["Al", 0.0518, 0.2029, 0.8153], ["O", 0.3568, 0.4783, 0.7188], ["O", 0.4778, 0.6264, 0.822], ["Sn", 0.736, 0.2546, 0.7965], ["O", 0.7265, 0.1027, 0.7653], ["O", 0.6499, 0.8248, 0.9631], ["O", 0.5198, 0.501, 0.6488], ["O", 0.0271, 0.0046, 0.9619], ["N", 0.0628, 0.1862, 0.7306], ["Al", 0.8293, 0.3332, 0.6728], ["O", 0.032, 0.9056, 0.6977], ["O", 0.864, 0.8236, 0.9142], ["O", 0.4712, 0.3489, 0.854], ["O", 0.0541, 0.6613, 0.8679], ["O", 0.3301, 0.6772, 0.6467], ["Sn", 0.8571, 0.1605, 0.7263], ["O", 0.2111, 0.7451, 0.7512], ["Al", 0.054, 0.4225, 0.7736], ["O", 0.1479, 0.0405, 0.9071], ["N", 0.7464, 0.5388, 0.9], ["O", 0.3299, 0.6844, 0.9633], ["O", 0.5325, 0.1988, 0.8093], ["O", 0.5106, 0.8109, 0.745], ["O", 0.9937, 0.5434, 0.7839], ["Al", 0.5043, 0.8475, 0.9429], ["O", 0.5011, 0.5096, 0.9611], ["Sn", 0.5387, 0.2021, 0.7275], ["Al", 0.4717, 0.9592, 0.8948], ["Al", 0.1871, 0.1694, 0.94], ["N", 0.5263, 0.9556, 0.8107], ["O", 0.2384, 0.3335, 0.8196], ["O", 0.8312, 0.1781, 0.9622], ["Sn", 0.9899, 0.569, 0.8282], ["O", 0.7223, 0.6869, 0.7008], ["N", 0.8366, 0.6708, 0.9616], ["Sn", 0.8534, 0.8612, 0.676], ["Sn", 0.6698, 0.6668, 0.9361], ["O", 0.9589, 0.285, 0.8006], ["O", 0.3942, 0.2917, 0.7674], ["O", 0.8893, 0.649, 0.7458], ["Al", 0.791, 0.1517, 0.9244], ["O", 0.6922, 0.3416, 0.7581], ["O", 0.5129, 0.9879, 0.9657], ["O", 0.9997, 0.508, 0.6482], ["O", 0.0214, 0.7599, 0.8071], ["Al", 0.2711, 0.9235, 0.7351], ["Sn", 0.8328, 0.4815, 0.9373], ["Al", 0.0048, 0.8388, 0.944], ["Sn", 0.3241, 0.6386, 0.7404], ["O", 0.129, 0.9224, 0.7561], ["O", 0.6898, 0.3519, 0.6483], ["O", 0.1558, 0.8266, 0.6449], ["O", 0.8027, 0.1731, 0.6455], ["O", 0.6759, 0.8518, 0.647], ["O", 0.3499, 0.8466, 0.9212], ["O", 0.7258, 0.9278, 0.8593], ["Sn", 0.3931, 0.2754, 0.8109], ["O", 0.5419, 0.3811, 0.7115], ["O", 0.3313, 0.1559, 0.6475], ["O", 0.4444, 0.024, 0.753], ["O", 0.5992, 0.5948, 0.7576], ["O", 0.3898, 0.8235, 0.8649], ["O", 0.3207, 0.1643, 0.9625], ["Al", 0.4672, 0.4389, 0.7425], ["O", 0.3274, 0.0967, 0.7132], ["O", 0.9353, 0.8293, 0.8604], ["N", 0.495, 0.123, 0.8748], ["O", 0.0262, 0.1011, 0.8479], ["Al", 0.9313, 0.7056, 0.8882], ["O", 0.9367, 0.1425, 0.9087], ["Sn", 0.1606, 0.3468, 0.6977], ["O", 0.8257, 0.4715, 0.6969], ["Al", 0.7599, 0.7146, 0.7415], ["O", 0.0376, 0.7215, 0.9199], ["O", 0.2644, 0.8525, 0.6963], ["O", 0.1558, 0.8312, 0.965], ["Al", 0.4442, 0.043, 0.8333], ["O", 0.6273, 0.9883, 0.9144], ["Al", 0.5462, 0.9507, 0.7697], ["Sn", 0.0611, 0.9443, 0.8258], ["O", 0.2367, 0.4967, 0.7721], ["O", 0.9579, 0.2962, 0.6889], ["O", 0.1757, 0.572, 0.913], ["Al", 0.2202, 0.6404, 0.8742], ["O", 0.0014, 0.0009, 0.646], ["O", 0.8279, 0.6782, 0.6478], ["O", 0.853, 0.8965, 0.7485], ["O", 0.5053, 0.6855, 0.9177], ["Al", 0.0357, 0.0219, 0.7517], ["Sn", 0.3137, 0.4951, 0.9196], ["Al", 0.8467, 0.4712, 0.7369], ["O", 0.3038, 0.3067, 0.9111], ["Al", 0.1868, 0.7091, 0.9395], ["O", 0.0138, 0.5283, 0.9624], ["Sn", 0.6682, 0.5056, 0.677], ["Sn", 0.6701, 0.3463, 0.8736], ["N", 0.7932, 0.3892, 0.8344], ["Sn", 0.6433, 0.0077, 0.6714], ["O", 0.9436, 0.3763, 0.742], ["O", 0.1849, 0.5573, 0.7038], ["O", 0.1802, 0.327, 0.9593], ["O", 0.7777, 0.9786, 0.697]]}, "structure_after_r2scan": {"lattice_angstrom": [[9.228, 5.328, 0.0], [-9.228, 5.328, 0.0], [0.0, 0.0, 44.862]], "sites_fractional": [["Si", 0.9991, 0.4989, 0.6108], ["Si", 0.163, 0.8303, 0.6085], ["Si", 0.9996, 0.0011, 0.6102], ["Si", 0.1704, 0.3331, 0.6152], ["Si", 0.3343, 0.6663, 0.6109], ["Si", 0.3308, 0.1627, 0.6118], ["Si", 0.5028, 0.4986, 0.6132], ["Si", 0.6665, 0.8333, 0.61], ["Si", 0.4958, 0.997, 0.6098], ["Si", 0.6672, 0.3328, 0.6112], ["Si", 0.8326, 0.668, 0.6108], ["Si", 0.8293, 0.1665, 0.6096], ["C", 0.1655, 0.6641, 0.5966], ["C", 0.3304, 0.9977, 0.5964], ["C", 0.1672, 0.1679, 0.5979], ["C", 0.335, 0.4987, 0.5988], ["C", 0.4999, 0.8324, 0.5966], ["C", 0.4992, 0.3309, 0.5983], ["C", 0.6659, 0.6661, 0.5972], ["C", 0.8327, 0.0009, 0.5966], ["C", 0.6629, 0.166, 0.5962], ["C", 0.8332, 0.5006, 0.5973], ["C", 0.9979, 0.833, 0.5963], ["C", 0.0016, 0.3327, 0.5985], ["Si", 0.1662, 0.6657, 0.5545], ["Si", 0.333, 1.0, 0.5545], ["Si", 0.167, 0.1676, 0.5554], ["Si", 0.3337, 0.4992, 0.5558], ["Si", 0.5001, 0.8329, 0.5546], ["Si", 0.4996, 0.3327, 0.5554], ["Si", 0.6661, 0.6663, 0.555], ["Si", 0.8333, 0.0003, 0.5546], ["Si", 0.6655, 0.1667, 0.5545], ["Si", 0.8332, 0.5002, 0.5549], ["Si", 0.9992, 0.8331, 0.5544], ["Si", 0.0011, 0.3332, 0.5554], ["C", 0.1667, 0.5, 0.5408], ["C", 0.3333, 0.8333, 0.5408], ["C", 0.1667, 1.0, 0.5408], ["C", 0.3333, 0.3333, 0.5408], ["C", 0.5, 0.6667, 0.5408], ["C", 0.5, 0.1667, 0.5408], ["C", 0.6667, 0.5, 0.5408], ["C", 0.8333, 0.8333, 0.5408], ["C", 0.6667, 1.0, 0.5408], ["C", 0.8333, 0.3333, 0.5408], ["C", 0.0, 0.6667, 0.5408], ["C", 0.0, 0.1667, 0.5408], ["Si", 0.1667, 0.5, 0.4986], ["Si", 0.3333, 0.8333, 0.4986], ["Si", 0.1667, 1.0, 0.4986], ["Si", 0.3333, 0.3333, 0.4986], ["Si", 0.5, 0.6667, 0.4986], ["Si", 0.5, 0.1667, 0.4986], ["Si", 0.6667, 0.5, 0.4986], ["Si", 0.8333, 0.8333, 0.4986], ["Si", 0.6667, 1.0, 0.4986], ["Si", 0.8333, 0.3333, 0.4986], ["Si", 0.0, 0.6667, 0.4986], ["Si", 0.0, 0.1667, 0.4986], ["C", 0.1667, 0.6667, 0.4845], ["C", 0.3333, 0.0, 0.4845], ["C", 0.1667, 0.1667, 0.4845], ["C", 0.3333, 0.5, 0.4845], ["C", 0.5, 0.8333, 0.4845], ["C", 0.5, 0.3333, 0.4845], ["C", 0.6667, 0.6667, 0.4845], ["C", 0.8333, 0.0, 0.4845], ["C", 0.6667, 0.1667, 0.4845], ["C", 0.8333, 0.5, 0.4845], ["C", 0.0, 0.8333, 0.4845], ["C", 0.0, 0.3333, 0.4845], ["Si", 0.1667, 0.6667, 0.4425], ["Si", 0.3333, 0.0, 0.4425], ["Si", 0.1667, 0.1667, 0.4425], ["Si", 0.3333, 0.5, 0.4425], ["Si", 0.5, 0.8333, 0.4425], ["Si", 0.5, 0.3333, 0.4425], ["Si", 0.6667, 0.6667, 0.4425], ["Si", 0.8333, 0.0, 0.4425], ["Si", 0.6667, 0.1667, 0.4425], ["Si", 0.8333, 0.5, 0.4425], ["Si", 0.0, 0.8333, 0.4425], ["Si", 0.0, 0.3333, 0.4425], ["C", 1.0, 0.5, 0.4286], ["C", 0.1667, 0.8333, 0.4286], ["C", 0.0, 0.0, 0.4286], ["C", 0.1667, 0.3333, 0.4286], ["C", 0.3333, 0.6667, 0.4286], ["C", 0.3333, 0.1667, 0.4286], ["C", 0.5, 0.5, 0.4286], ["C", 0.6667, 0.8333, 0.4286], ["C", 0.5, 1.0, 0.4286], ["C", 0.6667, 0.3333, 0.4286], ["C", 0.8333, 0.6667, 0.4286], ["C", 0.8333, 0.1667, 0.4286], ["Si", 1.0, 0.5, 0.3864], ["Si", 0.1667, 0.8333, 0.3864], ["Si", 0.0, 0.0, 0.3864], ["Si", 0.1667, 0.3333, 0.3864], ["Si", 0.3333, 0.6667, 0.3864], ["Si", 0.3333, 0.1667, 0.3864], ["Si", 0.5, 0.5, 0.3864], ["Si", 0.6667, 0.8333, 0.3864], ["Si", 0.5, 1.0, 0.3864], ["Si", 0.6667, 0.3333, 0.3864], ["Si", 0.8333, 0.6667, 0.3864], ["Si", 0.8333, 0.1667, 0.3864], ["C", 0.1667, 0.6667, 0.3723], ["C", 0.3333, 0.0, 0.3723], ["C", 0.1667, 0.1667, 0.3723], ["C", 0.3333, 0.5, 0.3723], ["C", 0.5, 0.8333, 0.3723], ["C", 0.5, 0.3333, 0.3723], ["C", 0.6667, 0.6667, 0.3723], ["C", 0.8333, 0.0, 0.3723], ["C", 0.6667, 0.1667, 0.3723], ["C", 0.8333, 0.5, 0.3723], ["C", 0.0, 0.8333, 0.3723], ["C", 0.0, 0.3333, 0.3723], ["H", 0.1667, 0.6667, 0.3484], ["H", 0.3333, 0.0, 0.3484], ["H", 0.1667, 0.1667, 0.3484], ["H", 0.3333, 0.5, 0.3484], ["H", 0.5, 0.8333, 0.3484], ["H", 0.5, 0.3333, 0.3484], ["H", 0.6667, 0.6667, 0.3484], ["H", 0.8333, 0.0, 0.3484], ["H", 0.6667, 0.1667, 0.3484], ["H", 0.8333, 0.5, 0.3484], ["H", 0.0, 0.8333, 0.3484], ["H", 0.0, 0.3333, 0.3484], ["Si", 0.0021, 0.5034, 1.0], ["Si", 0.1682, 0.8355, 0.0019], ["Si", 0.0039, 0.0018, 0.9995], ["Si", 0.1687, 0.3333, 0.9973], ["Si", 0.3338, 0.6695, 0.0009], ["Si", 0.3335, 0.1653, 0.9985], ["Si", 0.4994, 0.4993, 0.9986], ["Si", 0.665, 0.8331, 0.0008], ["Si", 0.5022, 0.9996, 0.001], ["Si", 0.6665, 0.3327, 0.0], ["Si", 0.8315, 0.6645, 0.0008], ["Si", 0.8314, 0.1681, 0.9981], ["C", 0.1674, 0.6676, 0.0146], ["C", 0.3349, 0.0015, 0.0142], ["C", 0.1673, 0.1685, 0.0132], ["C", 0.3327, 0.4999, 0.0124], ["C", 0.5003, 0.8319, 0.0154], ["C", 0.4993, 0.3334, 0.013], ["C", 0.6654, 0.6657, 0.0138], ["C", 0.8348, 0.0011, 0.0124], ["C", 0.6677, 0.168, 0.0143], ["C", 0.8344, 0.4997, 0.0142], ["C", 0.9992, 0.8339, 0.0143], ["C", 0.0022, 0.3347, 0.0119], ["Si", 0.1667, 0.6666, 0.0564], ["Si", 0.3339, 0.0008, 0.056], ["Si", 0.1666, 0.1673, 0.0556], ["Si", 0.3329, 0.4994, 0.0554], ["Si", 0.5, 0.8328, 0.0566], ["Si", 0.4996, 0.333, 0.0555], ["Si", 0.666, 0.666, 0.056], ["Si", 0.8337, 0.0004, 0.0554], ["Si", 0.667, 0.167, 0.0559], ["Si", 0.8335, 0.4997, 0.0561], ["Si", 0.9995, 0.8336, 0.0563], ["Si", 0.0006, 0.3334, 0.0551], ["C", 0.1667, 0.5, 0.07], ["C", 0.3333, 0.8333, 0.07], ["C", 0.1667, 1.0, 0.07], ["C", 0.3333, 0.3333, 0.07], ["C", 0.5, 0.6667, 0.07], ["C", 0.5, 0.1667, 0.07], ["C", 0.6667, 0.5, 0.07], ["C", 0.8333, 0.8333, 0.07], ["C", 0.6667, 1.0, 0.07], ["C", 0.8333, 0.3333, 0.07], ["C", 0.0, 0.6667, 0.07], ["C", 0.0, 0.1667, 0.07], ["Si", 0.1667, 0.5, 0.1122], ["Si", 0.3333, 0.8333, 0.1122], ["Si", 0.1667, 1.0, 0.1122], ["Si", 0.3333, 0.3333, 0.1122], ["Si", 0.5, 0.6667, 0.1122], ["Si", 0.5, 0.1667, 0.1122], ["Si", 0.6667, 0.5, 0.1122], ["Si", 0.8333, 0.8333, 0.1122], ["Si", 0.6667, 1.0, 0.1122], ["Si", 0.8333, 0.3333, 0.1122], ["Si", 0.0, 0.6667, 0.1122], ["Si", 0.0, 0.1667, 0.1122], ["C", 0.1667, 0.6667, 0.1263], ["C", 0.3333, 0.0, 0.1263], ["C", 0.1667, 0.1667, 0.1263], ["C", 0.3333, 0.5, 0.1263], ["C", 0.5, 0.8333, 0.1263], ["C", 0.5, 0.3333, 0.1263], ["C", 0.6667, 0.6667, 0.1263], ["C", 0.8333, 0.0, 0.1263], ["C", 0.6667, 0.1667, 0.1263], ["C", 0.8333, 0.5, 0.1263], ["C", 0.0, 0.8333, 0.1263], ["C", 0.0, 0.3333, 0.1263], ["Si", 0.1667, 0.6667, 0.1684], ["Si", 0.3333, 0.0, 0.1684], ["Si", 0.1667, 0.1667, 0.1684], ["Si", 0.3333, 0.5, 0.1684], ["Si", 0.5, 0.8333, 0.1684], ["Si", 0.5, 0.3333, 0.1684], ["Si", 0.6667, 0.6667, 0.1684], ["Si", 0.8333, 0.0, 0.1684], ["Si", 0.6667, 0.1667, 0.1684], ["Si", 0.8333, 0.5, 0.1684], ["Si", 0.0, 0.8333, 0.1684], ["Si", 0.0, 0.3333, 0.1684], ["C", 1.0, 0.5, 0.1823], ["C", 0.1667, 0.8333, 0.1823], ["C", 0.0, 0.0, 0.1823], ["C", 0.1667, 0.3333, 0.1823], ["C", 0.3333, 0.6667, 0.1823], ["C", 0.3333, 0.1667, 0.1823], ["C", 0.5, 0.5, 0.1823], ["C", 0.6667, 0.8333, 0.1823], ["C", 0.5, 1.0, 0.1823], ["C", 0.6667, 0.3333, 0.1823], ["C", 0.8333, 0.6667, 0.1823], ["C", 0.8333, 0.1667, 0.1823], ["Si", 1.0, 0.5, 0.2245], ["Si", 0.1667, 0.8333, 0.2245], ["Si", 0.0, 0.0, 0.2245], ["Si", 0.1667, 0.3333, 0.2245], ["Si", 0.3333, 0.6667, 0.2245], ["Si", 0.3333, 0.1667, 0.2245], ["Si", 0.5, 0.5, 0.2245], ["Si", 0.6667, 0.8333, 0.2245], ["Si", 0.5, 1.0, 0.2245], ["Si", 0.6667, 0.3333, 0.2245], ["Si", 0.8333, 0.6667, 0.2245], ["Si", 0.8333, 0.1667, 0.2245], ["C", 0.1667, 0.6667, 0.2386], ["C", 0.3333, 0.0, 0.2386], ["C", 0.1667, 0.1667, 0.2386], ["C", 0.3333, 0.5, 0.2386], ["C", 0.5, 0.8333, 0.2386], ["C", 0.5, 0.3333, 0.2386], ["C", 0.6667, 0.6667, 0.2386], ["C", 0.8333, 0.0, 0.2386], ["C", 0.6667, 0.1667, 0.2386], ["C", 0.8333, 0.5, 0.2386], ["C", 0.0, 0.8333, 0.2386], ["C", 0.0, 0.3333, 0.2386], ["H", 0.1667, 0.6667, 0.2624], ["H", 0.3333, 0.0, 0.2624], ["H", 0.1667, 0.1667, 0.2624], ["H", 0.3333, 0.5, 0.2624], ["H", 0.5, 0.8333, 0.2624], ["H", 0.5, 0.3333, 0.2624], ["H", 0.6667, 0.6667, 0.2624], ["H", 0.8333, 0.0, 0.2624], ["H", 0.6667, 0.1667, 0.2624], ["H", 0.8333, 0.5, 0.2624], ["H", 0.0, 0.8333, 0.2624], ["H", 0.0, 0.3333, 0.2624], ["O", 0.1822, 0.5639, 0.8352], ["Sn", 0.1733, 0.6645, 0.6709], ["Sn", 0.9119, 0.9797, 0.8841], ["Sn", 0.3206, 0.1702, 0.879], ["Sn", 0.2136, 0.991, 0.6759], ["O", 0.4857, 0.9891, 0.6464], ["N", 0.2785, 0.0621, 0.8351], ["O", 0.0533, 0.0592, 0.7917], ["O", 0.3079, 0.5183, 0.8755], ["N", 0.6812, 0.1624, 0.7009], ["O", 0.1839, 0.3364, 0.6515], ["Al", 0.0505, 0.7197, 0.7689], ["O", 0.6726, 0.3402, 0.9638], ["O", 0.7903, 0.302, 0.9097], ["Sn", 0.5537, 0.8166, 0.8388], ["Al", 0.3096, 0.5006, 0.8366], ["Al", 0.0554, 0.1949, 0.8149], ["O", 0.3542, 0.465, 0.7193], ["O", 0.48, 0.6241, 0.8235], ["Sn", 0.7346, 0.2404, 0.7967], ["O", 0.7282, 0.0912, 0.765], ["O", 0.6489, 0.823, 0.9636], ["O", 0.52, 0.4968, 0.6494], ["O", 0.0269, 0.0001, 0.9619], ["N", 0.0632, 0.1761, 0.7305], ["Al", 0.8334, 0.3289, 0.6721], ["O", 0.0312, 0.9021, 0.6983], ["O", 0.8632, 0.8177, 0.9147], ["O", 0.4701, 0.3472, 0.8536], ["O", 0.0523, 0.6479, 0.8687], ["O", 0.3314, 0.674, 0.6472], ["Sn", 0.8574, 0.1505, 0.7259], ["O", 0.2122, 0.7342, 0.7521], ["Al", 0.0528, 0.4113, 0.7737], ["O", 0.1445, 0.0413, 0.9058], ["N", 0.7489, 0.5311, 0.8998], ["O", 0.3297, 0.6823, 0.9637], ["O", 0.5349, 0.1953, 0.81], ["O", 0.5087, 0.7962, 0.7469], ["O", 0.9936, 0.5322, 0.7848], ["Al", 0.5013, 0.8442, 0.9437], ["O", 0.4999, 0.5086, 0.9615], ["Sn", 0.5381, 0.1905, 0.7269], ["Al", 0.4708, 0.9559, 0.8954], ["Al", 0.1872, 0.165, 0.9405], ["N", 0.5412, 0.9611, 0.8117], ["O", 0.2406, 0.3278, 0.8204], ["O", 0.8317, 0.1739, 0.9625], ["Sn", 0.9917, 0.5563, 0.8288], ["O", 0.725, 0.678, 0.7011], ["N", 0.8335, 0.6658, 0.9619], ["Sn", 0.8521, 0.8528, 0.6756], ["Sn", 0.6692, 0.6685, 0.9373], ["O", 0.9589, 0.2734, 0.8007], ["O", 0.3935, 0.2817, 0.7673], ["O", 0.8887, 0.636, 0.7468], ["Al", 0.7911, 0.1449, 0.925], ["O", 0.6906, 0.3278, 0.7582], ["O", 0.5096, 0.9844, 0.9661], ["O", 0.9975, 0.4993, 0.6485], ["O", 0.0274, 0.7511, 0.808], ["Al", 0.2705, 0.9114, 0.7354], ["Sn", 0.8311, 0.4761, 0.938], ["Al", 0.0019, 0.831, 0.945], ["Sn", 0.3225, 0.6263, 0.7404], ["O", 0.1287, 0.91, 0.7565], ["O", 0.6896, 0.3457, 0.6486], ["O", 0.1533, 0.8194, 0.6456], ["O", 0.8048, 0.1693, 0.6458], ["O", 0.6751, 0.8458, 0.6472], ["O", 0.3472, 0.842, 0.9213], ["O", 0.7278, 0.9123, 0.8617], ["Sn", 0.3945, 0.2697, 0.8108], ["O", 0.5431, 0.3715, 0.7114], ["O", 0.3277, 0.1502, 0.6483], ["O", 0.4452, 0.0128, 0.7531], ["O", 0.6009, 0.5816, 0.7577], ["O", 0.3918, 0.8213, 0.865], ["O", 0.3193, 0.1588, 0.9628], ["Al", 0.4681, 0.428, 0.7422], ["O", 0.3265, 0.0859, 0.7134], ["O", 0.946, 0.8264, 0.8612], ["N", 0.4959, 0.1209, 0.8756], ["O", 0.0259, 0.0933, 0.8474], ["Al", 0.9318, 0.6973, 0.8885], ["O", 0.9368, 0.1375, 0.9089], ["Sn", 0.1607, 0.3367, 0.697], ["O", 0.8257, 0.4627, 0.6971], ["Al", 0.761, 0.7037, 0.7417], ["O", 0.0378, 0.7183, 0.9203], ["O", 0.26, 0.8404, 0.6969], ["O", 0.1536, 0.826, 0.9654], ["Al", 0.4473, 0.0398, 0.8342], ["O", 0.6252, 0.9847, 0.9152], ["Al", 0.5477, 0.9411, 0.7702], ["Sn", 0.0654, 0.9369, 0.8257], ["O", 0.2354, 0.487, 0.7725], ["O", 0.9582, 0.2887, 0.6895], ["O", 0.1767, 0.5669, 0.914], ["Al", 0.2223, 0.6341, 0.8752], ["O", 0.9997, 0.9964, 0.6466], ["O", 0.8283, 0.6731, 0.6481], ["O", 0.853, 0.8839, 0.7501], ["O", 0.5038, 0.6817, 0.9184], ["Al", 0.0358, 0.0099, 0.7513], ["Sn", 0.3138, 0.4897, 0.9217], ["Al", 0.844, 0.4586, 0.7369], ["O", 0.3106, 0.304, 0.9121], ["Al", 0.1853, 0.7041, 0.9402], ["O", 0.0133, 0.5261, 0.9626], ["Sn", 0.6692, 0.4979, 0.6765], ["Sn", 0.677, 0.3395, 0.8744], ["N", 0.7974, 0.3732, 0.8354], ["Sn", 0.6457, 0.0025, 0.6707], ["O", 0.9412, 0.3651, 0.7425], ["O", 0.1864, 0.5485, 0.7036], ["O", 0.1816, 0.325, 0.9592], ["O", 0.7748, 0.9675, 0.6974]]}, "definitions": "The barrier for holes is the channel's valence edge less the insulator's, and that for electrons is the insulator's conduction edge less the channel's. By our own rule, the glass's valence edge passes over one filled level for every 20 anions, which in oxides usually puts it 0.2 to 0.7 eV under the highest, and with nitrogen can put it further. Its conduction edge passes over up to as many empty levels that are spread over fewer than ten atoms.", "notes_on_the_results": {"known_limit": "Against 12 measured cases on GaN and SiC, ten of this method's conduction edges were within about 0.8 eV, as often high as low. MgO's was about 3 eV too low, and that of an oxide of Al and Ti 1.5 eV too high. So a change in the barrier for electrons between insulators was no better than predicting none. "}, "run_times": ["r²SCAN and HSE06 on the channel's crystal (8 atoms): 8 s on 16 vCPUs (Intel Xeon).", "melt, quench and vibrations of the glass with PET-MAD, 6 runs (117 atoms): 1,388 to 1,760 s each on 4 vCPUs (AMD EPYC, Intel Xeon).", "r²SCAN relaxation of the glass in the DFT code, 6 runs (117 atoms): 97 to 1,505 s each on 16 vCPUs (AMD EPYC, Intel Xeon).", "levels of the glass in the DFT code, once with HSE06 and twice with dielectric-dependent PBE0, 6 runs (117 atoms): 240 to 433 s each on 16 vCPUs (AMD EPYC).", "melt and quench of the insulator on the channel with PET-MAD, 10 runs (286 atoms): 706 to 1,508 s each on 16 vCPUs (AMD EPYC, Intel Xeon).", "r²SCAN relaxation of the stack in the DFT code, 10 runs (382 atoms): 201 to 907 s each on 16 vCPUs (AMD EPYC, Intel Xeon)."]}